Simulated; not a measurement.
{"formula": "MgCo", "space_group": "Fd-3m", "property": "core-level shift in X-ray photoemission", "of": {"line": "Mg 2p", "reference": "magnesium, in space group 194"}, "method": {"name": "r²SCAN without spin–orbit coupling, with a core electron lifted to the Fermi level on one atom in a supercell of 24 atoms, and the valence electrons relaxed (ΔSCF). Our own script subtracts the reference crystal's result", "program": "VASP 6.6.1", "known_error": "Our only tests on magnets were ten lines of Fe, Co, Ni, NiO, Co₃Sn₂S₂, CuBi₂O₄ and VN (to which r²SCAN gives moments), of which divalent Cu's lay 1.5 eV below the measured one, and the others from 0.7 below to 0.4 above, while in ionic oxides without moments most lines were about 1 eV too high."}, "notes": ["A positive shift is a higher binding energy than the reference's. The initial-state part is from the level's depth in the ground state, and the screening part is positive where the hole is screened less well than in the reference. Satellites, vibrations and surfaces are left out.", "The level's depth is from the crystal's own cell, and the screening part from two runs of the supercell with the same settings, with the hole and without. There the hole's atom is a species of its own, and the others may have softer PAW files.", "The reference was calculated at its measured structure.", "The remaining notes are on the crystal's structure and ground state.", "r²SCAN puts the magnetic metals Cr, Fe and Co too low in energy beside many of their compounds, so one that has been made can seem unstable, most of all where that element is among its competing phases.", "r²SCAN can give a metal moments that are too large, or that the real one lacks, and can choose the wrong order."], "structure": {"origin_choice": 2, "cell": {"a": 11.351}, "sites": [["Mg", "48f", 0.4256, 0.125, 0.125], ["Co", "16c", 0, 0, 0], ["Co", "32e", 0.2016, 0.2016, 0.2016]], "relaxed_in": "r²SCAN", "starting_structure": "a calculated one from the Materials Project"}, "values": {"binding_energy_from_the_fermi_level_eV": 48.86, "binding_energy_shift_eV": -0.64, "initial_state_part_eV": -0.89, "screening_part_eV": 0.25, "counted_from": "the Fermi level", "reference_counted_from": "the Fermi level"}, "ground_state": {"method": "r²SCAN", "program": "our DFT code", "energy_above_hull_meV_per_atom": 42, "magnetic_order": "ferromagnetic"}, "notes_on_the_results": {"notes": ["The spins were started in the crystal's ferromagnetic order. The reference, magnesium, is calculated with no moments allowed, so any shift includes what the moments themselves do."]}, "run_times": {"this_property": ["VASP, r²SCAN ground state with its core levels, 2 runs: 19 s (2 atoms, 5,733 k-points) and 15 min (24 atoms, 6×6×6 k-mesh, spin-polarised) on 16 vCPUs (AMD EPYC).", "VASP, r²SCAN ΔSCF core-level binding energy from a ground state and a core-hole run, 2 runs: 2.1 min (36 atoms, 48 k-points) and 14 min (24 atoms, 4×4×4 k-mesh, spin-polarised) on 16 vCPUs (AMD EPYC).", "Together these used 8.2 vCPU-hours.", "Its runs, timed or not, include those on its reference."]}}